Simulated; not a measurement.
{"formula": "TaSbO4", "space_group": "Pnna", "property": "surface energy and band edges", "of": {"face": "(0 1 0)", "termination": "half a plane of Sb, with O at 1.13 Å beneath it as cut"}, "method": {"name": "r²SCAN on a slab, with HSE06 for the band edges that are marked so", "program": "dft", "known_error": "In our tests on ten faces, ionisation energies were on average 0.4 eV off in HSE06 and 0.8 in r²SCAN, and up to 1.1 and 1.7 too low (MgO), and seven faces' affinities 0.3 and 0.4 eV off on average, and up to 0.9 and 1.2; the surface energy is untested."}, "notes": ["The cut leaves half of one plane on each side, and a face that ends in a whole plane can have very different values.", "The slab is bare and stoichiometric. A learned potential (PET-OMat) chose its cut and starting positions, from which r²SCAN relaxed it, with its middle held. A reconstruction may have been missed.", "The values leave out spin–orbit coupling.", "The remaining notes are on the crystal's structure and ground state.", "In a wide-gap oxide of Ti, V, Nb, Ta, Mo or W, the gap in r²SCAN is typically 0 to 15% below the measured edge of absorption, by our tests."], "structure": {"cell": {"a": 5.56, "b": 11.887, "c": 4.97}, "sites": [["Ta", "4d", 0.1236, 0.25, 0.25], ["Sb", "4c", 0.25, 0, 0.6958], ["O", "8e", 0.0808, 0.0948, 0.4165], ["O", "8e", 0.1513, 0.6991, 0.5075]], "relaxed_in": "r²SCAN", "starting_structure": "a calculated one from the Materials Project", "slab": {"atoms": 48, "thickness_A": 23.8, "surface_cell": {"a": 4.97, "b": 5.56, "gamma": 90.0}}}, "values": {"surface_energy_J_per_m2": 0.47, "ionisation_energy_eV": 5.51, "electron_affinity_eV": 2.08, "ionisation_energy_hse06_eV": 5.94, "electron_affinity_hse06_eV": 1.76, "gap_at_face_eV": 3.43, "tensile_surface_stress_averaged_over_directions_N_per_m": -1.0, "outer_atoms_move_out_from_slab_middle_A": {"Sb": -0.6}}, "ground_state": {"method": "r²SCAN", "program": "dft", "energy_above_hull_meV_per_atom": 0, "magnetic_order": "none"}, "notes_on_the_results": {"notes": ["Relaxing forms new Sb–O bonds of 2.01 Å in place of severed ones.", "The cut breaks 14.5 Sb–O (2.02 to 2.23 Å) bonds per nm², besides 7.2 Sb–O (2.84 Å) contacts, for the two new faces together."]}, "run_times": {"this_property": ["The learned potential PET-OMat, first guess at the structure, which DFT may not use (24 atoms): 10 s on 4 vCPUs (Intel Xeon).", "The learned potential PET-OMat, screening and relaxations of candidate slabs, 3 runs (at most 128 atoms): from 2.6 min (1 face) to 12 min (13 faces) on 16 vCPUs (AMD EPYC), summing to 17 min.", "r²SCAN relaxation in a fixed cell (24 atoms, 12 k-points, cell with vacuum, 7 steps): 18 s on 4 vCPUs (AMD EPYC).", "r²SCAN single point, 2 runs (24 atoms): 9 s (60 k-points) and 13 s (20 k-points, cell with vacuum) on 4 vCPUs (AMD EPYC).", "r²SCAN relaxation in a fixed cell, 5 runs (cell with vacuum): from 23 s (48 atoms, 12 k-points, 6 steps) to 2.6 min (120 atoms, 6 k-points, 10 steps) on 16 vCPUs (AMD EPYC), summing to 7.0 min.", "r²SCAN single point, 6 runs (cell with vacuum): from 15 s (72 atoms, 3 k-points) to 58 s (120 atoms, 8 k-points) on 16 vCPUs (AMD EPYC), summing to 3.6 min.", "r²SCAN single point, 3 runs (24 atoms): from 12 s (9 k-points, cell with vacuum) to 16 s (40 k-points) on 4 vCPUs (AMD EPYC), summing to 44 s.", "r²SCAN single point with band energies, 3 runs (cell with vacuum): from 40 s (48 atoms, 20 k-points, bands at 38 k-points) to 2.7 min (120 atoms, 8 k-points, bands at 18 k-points) on 16 vCPUs (AMD EPYC), summing to 4.9 min.", "r²SCAN single point with band energies, 2 runs (24 atoms, bands at 1 k-point): 9 s (18 k-points) and 10 s (30 k-points) on 4 vCPUs (AMD EPYC).", "HSE06 single point with band energies (24 atoms, 18 k-points, bands at 3 k-points): 20 s on 16 vCPUs (AMD EPYC).", "HSE06 single point, 2 runs (cell with vacuum): 34 s (24 atoms, 9 k-points) and 83 s (72 atoms, 3 k-points) on 16 vCPUs.", "Together these used 9.5 vCPU-hours.", "These runs were for 3 cuts of its faces together."]}}